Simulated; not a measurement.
{"formula": "C11H13N2O5PZn", "space_group": "P2_1", "property": "effective masses", "method": {"name": "r²SCAN+rVV10 without spin–orbit coupling or phonons, as the bare bands' conductivity masses, averaged over each edge's carriers at 300 K", "program": "The DFT code and BoltzTraP2 26.3.1"}, "notes": ["A carrier's mass is the harmonic mean over directions.", "The distance to the next band is the least at one k-point, among the states within 0.1 eV of the edge.", "Values are capped at 50 mₑ. A heavier mass is only rough, and the interpolation's noise can make it far too light.", "Coordinates of k are in the reciprocal axes of the conventional cell.", "The remaining notes are on the crystal's structure and ground state.", "The gap in r²SCAN+rVV10 is typically 20 to 30% too narrow, by our tests."], "caution": "Some of these results are doubtful; see the notes after them.", "structure": {"cell": {"a": 9.142, "b": 5.114, "c": 13.678, "beta": 99.61}, "sites": [["N", "2a", 0.0461, 0, 0.396], ["N", "2a", 0.2171, 0.5588, 0.0679], ["H", "2a", 0.0249, 0.3552, 0.5931], ["H", "2a", 0.0321, 0.5714, 0.7578], ["H", "2a", 0.1128, 0.2406, 0.1226], ["H", "2a", 0.1447, 0.8862, 0.6014], ["H", "2a", 0.1734, 0.4991, -0.0033], ["H", "2a", 0.1846, 0.7053, 0.2635], ["H", "2a", 0.22, 0.7595, 0.0696], ["H", "2a", 0.32, 0.4749, 0.2476], ["H", "2a", 0.3252, 0.4949, 0.0853], ["H", "2a", 0.3424, 0.1543, 0.6993], ["H", "2a", 0.3835, 0.625, 0.4452], ["H", "2a", 0.4572, 0.524, 0.6217], ["H", "2a", 0.4613, 0.0004, 0.221], ["Zn", "2a", 0.3309, 0.0889, 0.9096], ["C", "2a", 0.0264, 0.0819, 0.886], ["C", "2a", 0.0458, 0.127, 0.3072], ["C", "2a", 0.1248, 0.4497, 0.1376], ["C", "2a", 0.1511, 0.11, 0.4674], ["C", "2a", 0.1512, 0.3213, 0.3193], ["C", "2a", 0.1943, 0.0477, 0.5674], ["C", "2a", 0.2, 0.4994, 0.2445], ["C", "2a", 0.2189, 0.3159, 0.4215], ["C", "2a", 0.3054, 0.1997, 0.6217], ["C", "2a", 0.3303, 0.4653, 0.478], ["C", "2a", 0.3716, 0.407, 0.5776], ["P", "2a", 0.504, 0.5927, 0.869], ["O", "2a", 0.032, 0.3074, 0.9201], ["O", "2a", 0.1353, 0.9476, 0.8666], ["O", "2a", 0.3575, 0.0345, 0.0543], ["O", "2a", 0.3646, 0.4557, 0.8892], ["O", "2a", 0.4813, 0.8889, 0.8571]], "relaxed_in": "r²SCAN+rVV10", "starting_structure": "a measured one from the Crystallography Open Database"}, "values": {"electron_mass_mₑ": 5.3, "electron_masses_by_direction_mₑ": {"along b": 2.6, "along a": 5.8, "normal to the ab plane": "over 50"}, "electron_density_of_states_mass_mₑ": 7.7, "effective_density_of_conduction_states_at_300_K_per_cm3": 5.3e+20, "conduction_bottom_at": "near k = (0, 0.38, 0.08)", "distance_to_the_next_conduction_band_eV": 0.0, "hole_mass_mₑ": 5.7, "hole_masses_by_direction_mₑ": {"along b": 2.0, "along a": 47, "normal to the ab plane": "over 50"}, "hole_density_of_states_mass_mₑ": 9.5, "effective_density_of_valence_states_at_300_K_per_cm3": 7.4e+20, "valence_top_at": "near k = (0.5, 0.46, −0.08)", "distance_to_the_next_valence_band_eV": 0.0}, "ground_state": {"method": "r²SCAN+rVV10", "program": "dft", "energy_above_hull_meV_per_atom": 164, "magnetic_order": "none"}, "notes_on_the_results": {"notes": ["Electrons, whose edge lies at a point near k = (0, 0.38, 0.08): 2.60 mₑ along b, 5.80 along a and 230 normal to the ab plane, with a harmonic mean of 5.35. Their density-of-states mass, with all bands and valleys, is 7.69 mₑ. At the edge's own wavevector, the next band lies 0.18 eV higher. Among the states within 0.1 eV of the edge, that vertical distance falls to zero.", "Holes, whose edge lies at a point near k = (0.5, 0.46, −0.08): 1.99 mₑ along b, 46.6 along a and over 7400 normal to the ab plane, with a harmonic mean of 5.72. Their density-of-states mass, with all bands and valleys, is 9.55 mₑ. At the edge's own wavevector, the next band lies 0.02 eV lower. Among the states within 0.1 eV of the edge, that vertical distance falls to zero."], "on_the_method": {"known_error": "We have no test on bands as narrow as its electrons' and holes', whose masses depend strongly on the functional, and whose real carriers often hop as small polarons."}}, "run_times": {"this_property": ["r²SCAN+rVV10 single point with band energies, 7 runs (66 atoms, 18 k-points): from 14 s (bands at 2 k-points) to 3.1 min (bands at 320 k-points) on 16 vCPUs (AMD EPYC), summing to 12 min.", "BoltzTraP2, band interpolation and Boltzmann transport (66 atoms, 4 bands, 488 irreducible k-points): 8 s on 4 vCPUs (Intel Xeon).", "Together these used 3.3 vCPU-hours."]}}